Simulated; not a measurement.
{"formula": "CaLa3N4", "space_group": "Pm-3m", "property": "orbital make-up of the electronic states", "method": {"name": "r²SCAN, with Löwdin's projections of the states", "program": "our DFT code", "known_error": "In our tests on 61 crystals, our DFT code and VASP agreed within 0.05 eV on a centre and 1 point on a share nine times in ten, but another choice of orbitals often changes a share by 10 to 60% of itself, and typically moves a centre by 0.1 eV, or by 0.3 for an early metal's d and 0.7 for a metal's p."}, "notes": ["Our DFT code projects the states on free atoms' orbitals, made orthogonal by Löwdin's method, and our own script averages over energy, so counts and shares are approximate.", "A shell's centre is the mean energy of the middle 80% of its filled states, over all its element's atoms, and its marks are the means around their 10% and 90% points. Its count includes its share of the bonds, so a formally empty shell has one too.", "What a shell has below the lowest energy that is counted, as in the 2s bands of N, O and F, is left out, so its count can be short.", "Energies are from the Fermi level, and states are counted down to −12 eV. A shell may have gaps between its marks, so its centre is a mean and needn't be a level. Weight in a distant band can pull a mark far out, and the centre too.", "Densities of states are of both spins, and are converged to about 5%, except beside narrow peaks and in dips. Those at the Fermi level are averaged over about 0.1 eV, so beside a steep edge they take in its tail.", "The rest of the states lies in shells that aren't named, such as most elements' outer s, or in no orbital, as between the atoms. Most metals' empty p shells aren't projected on, so their neighbours' counts and shares take in part of that weight.", "The empty d shell of Ca is projected on for the shares, and not for the counts.", "The d shells of Ca and La are wide enough to take in part of the neighbours' states, so their weight in the filled states and at the Fermi level can be too high.", "The f shell of La is empty in the free atom, so its count is mixed in from other states, and its weight in the filled states and at the Fermi level depends much on the projection."], "caution": "The crystal's structure or ground state is in some doubt; see the notes after the results.", "structure": {"cell": {"a": 5.208}, "sites": [["Ca", "1a", 0, 0, 0], ["La", "3c", 0, 0.5, 0.5], ["N", "1b", 0.5, 0.5, 0.5], ["N", "3d", 0.5, 0, 0]], "relaxed_in": "r²SCAN", "starting_structure": "a calculated one from the Alexandria database"}, "values": {"filled_shells": {"La 5d": {"electrons_per_atom": 1.6, "centre_eV": -1.66, "lower_mark_eV": -7.2, "upper_mark_eV": -0.6}, "La 4f": {"electrons_per_atom": 0.2, "centre_eV": -1.05, "lower_mark_eV": -5.1, "upper_mark_eV": -0.3}, "N 2p": {"electrons_per_atom": 4.1, "centre_eV": -1.18, "lower_mark_eV": -2.2, "upper_mark_eV": -0.4}}, "states_at_the_fermi_level_per_eV_per_atom": 0.5, "mean_states_per_eV_per_atom_in_ranges_from_the_fermi_level": {"−1.5 to 0 eV": 1.21, "−0.3 to 0 eV": 0.62, "0 to 0.3 eV": 0.38, "0 to 1.5 eV": 0.12}, "shares_at_the_fermi_level_percent": {"N 2p": 74, "La 5d": 10, "La 4f": 4, "Ca 3d": 3, "the rest": 8}, "states_at_the_fermi_level_per_eV_per_atom_of_its_element": {"Ca 3d": 0.12, "La 5d": 0.14, "La 4f": 0.058, "N 2p": 0.74}}, "ground_state": {"method": "r²SCAN", "program": "our DFT code", "energy_above_hull_meV_per_atom": 72, "magnetic_order": "ferromagnetic", "kind_of_order_is_decided_in_this_method": false}, "notes_on_the_results": {"notes": ["Within 1.5 eV of the Fermi level the density of states, per eV and atom and averaged over about 0.1 eV, is highest (1.77) at −0.90 eV. It stays above half of that from −2.18 to −0.38 eV, which reaches beyond those 1.5 eV. Unaveraged, it is under 0.002, as in a gap or a very light band, from about +0.49 to +0.84 eV.", "The remaining notes are on the crystal's structure and ground state.", "The magnetic order is undecided, since the lowest states are too close to rank with confidence. DFT often gives a metal weak moments that the real one lacks, so this one's may not be real."]}, "run_times": {"this_property": ["Our DFT code, r²SCAN single point with density of states, 2 runs (8 atoms, 7×7×7 k-mesh, 13×13×13 k-mesh for the density of states, spin-polarised): 16 to 20 s each on 16 vCPUs (Intel Xeon).", "Of these, the runs added for the analysis of the shells (methods run: r²SCAN) used 4.3 vCPU-minutes.", "Of these, the runs added for the analysis of the Fermi level (methods run: r²SCAN) used 5.3 vCPU-minutes.", "A calculation may also rest on runs that weren't added for it."]}}